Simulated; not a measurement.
{"formula": "CoSeO3·2H2O", "space_group": "P2_1/c", "property": "band gap and magnetic moments under pressure", "method": {"name": "r²SCAN+U (U = 2.3 eV on Co), from cells of slightly less and more volume with the shape and atoms relaxed, at 0 K", "program": "dft", "known_error": "In our tests of r²SCAN on nine mostly stiff crystals without moments, the gap's dE/d ln V was on average 1.0 eV from the measured one and its dE/dP 7 meV per GPa, though a soft crystal's error per GPa can be many times that, and those tests say nothing of a magnet's slopes."}, "notes": ["The remaining notes are on the crystal's structure and ground state.", "In our tests on oxides, the gap in r²SCAN with a U missed measured ones by 0.5 eV on average, and was about as often too wide as too narrow.", "r²SCAN+U can choose the wrong magnetic order, or give one to a crystal that really has none."], "caution": "Some of these results are doubtful; see the notes after them.", "values": {"gap_slope_with_pressure_meV_per_GPa": -4.8, "gap_slope_with_log_volume_eV": 0.24, "least_direct_gap_slope_with_log_volume_eV": 0.25, "log_moment_slope_with_log_volume": -0.01, "hydrostatic_bulk_modulus_GPa": 49.4}, "structure": {"cell": {"a": 6.511, "b": 8.72, "c": 9.29, "beta": 125.73}, "sites": [["Co", "4e", 0.1729, 0.1357, 0.0219], ["H", "4e", 0.0917, 0.1285, 0.6476], ["H", "4e", 0.3081, 0.0692, 0.629], ["H", "4e", 0.3057, 0.5173, 0.8009], ["H", "4e", 0.4344, 0.1462, 0.3775], ["Se", "4e", 0.2296, 0.656, 0.3372], ["O", "4e", 0.0841, 0.6694, 0.7649], ["O", "4e", 0.1412, 0.5963, 0.4706], ["O", "4e", 0.1662, 0.1396, 0.582], ["O", "4e", 0.4098, 0.0618, 0.2967], ["O", "4e", 0.4654, 0.2046, 0.0041]], "relaxed_in": "r²SCAN+U (U = 2.3 eV on Co)", "starting_structure": "a measured one from the Crystallography Open Database"}, "ground_state": {"method": "r²SCAN+U", "program": "dft", "energy_above_hull_meV_per_atom": 0, "band_gap_eV": 3.7, "magnetic_order": "antiferromagnetic"}, "notes_on_the_results": {"notes": ["With 2% less and more volume (steps of 0.02 in ln V), and the shape and atoms relaxed, in the same magnetic order, the pressure changes by +1.04 and −0.93 GPa, which is a bulk modulus of 49.4 GPa. Each 1% of volume changes a by 0.13%, b by 0.37% and c by 0.35%, and the angles too.", "The r²SCAN+U gap changes by −6 meV when squeezed and by +4 meV when stretched, so dE/d ln V is 0.24 eV and dE/dP is −4.8 meV per GPa.", "The gap stays direct, so the least direct gap has nearly the same slope.", "The integral of the spin density's size, which is 0.27 μB per atom, changes by +0.01% when squeezed and by −0.01% when stretched, so d ln m/d ln V is −0.01.", "A slope of under 1 eV in the volume is within the method's error, so even its sign is unsure."]}, "run_times": {"this_property": ["r²SCAN+U relaxation in a fixed cell, 7 runs (88 atoms, 54 k-points, spin-polarised): from 84 s (2 steps) to 3.7 min (7 steps) on 16 vCPUs (AMD EPYC), summing to 21 min.", "r²SCAN+U single point with band energies, 3 runs (88 atoms, 54 k-points, spin-polarised): from 85 s (bands at 35 k-points) to 2.0 min (bands at 36 k-points) on 16 vCPUs (AMD EPYC), summing to 5.2 min.", "Together these used 7.0 vCPU-hours."]}}